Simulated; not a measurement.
{"formula": "Y2PtGe2", "space_group": "P4/mbm", "property": "Bader charges", "method": {"name": "r²SCAN, with Bader's analysis of the density", "program": "our DFT code", "known_error": "In our tests on over 100 crystals, our DFT code's and VASP's mean charges of an element differed by 0.01 e in the median, and by about 0.3 e at most, in perchlorates, where our DFT code's match a calculation with all the electrons."}, "notes": ["A Bader charge is not an oxidation state: in a salt it's usually smaller, and in an alloy it also counts how the atoms share the space.", "Our own script averages the atoms' charges, and gives any maximum of the density on a bond between two like atoms of a non-metal or metalloid to those atoms.", "Electrons between the atoms, as in an electride, count as an atom's unless the density has a maximum there.", "The values leave out spin–orbit coupling."], "values": {"mean_charges_e": {"Y": 1.56, "Pt": -1.43, "Ge": -0.85}, "mean_basin_volumes_Å3": {"Y": 15.8, "Pt": 27.2, "Ge": 21.0}}, "structure": {"cell": {"a": 6.709, "c": 4.484}, "sites": [["Y", "4g", 0.1734, 0.6734, 0], ["Pt", "2b", 0, 0, 0.5], ["Ge", "4h", 0.3632, 0.8632, 0.5]], "relaxed_in": "r²SCAN", "starting_structure": "a calculated one from the Alexandria database"}, "ground_state": {"method": "r²SCAN", "program": "our DFT code", "energy_above_hull_meV_per_atom": 88, "magnetic_order": "none"}, "notes_on_the_results": {"notes": ["The remaining notes are on the crystal's structure and ground state.", "Another structure of this formula, one from Alexandria in space group C2/m, lies 68 meV per atom below the crystal."]}, "run_times": {"this_property": ["Our DFT code, r²SCAN single point with Bader charges (10 atoms, 432 k-points): 43 s on 4 vCPUs (Intel Xeon)."]}}